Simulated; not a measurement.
{"formula": "Zn4P6ON12", "space_group": "I-43m", "property": "point defect", "of": {"defect": "C on O's site"}, "method": {"name": "r²SCAN supercell at one k-point, searched from several starting structures in PBEsol, corrected for its size, and set against HSE06's band edges", "program": "VASP 6.6.1, with our DFT code for the band edges and the permittivity, and pydefect 0.10.1 for the correction", "known_error": "Twenty-four acceptors' levels were 0.26 eV from measured ones on average, and mostly too deep, and localised holes were up to 0.8 eV too deep; formation energies were 0.5 eV off for Schottky and Frenkel pairs, nearly all in halides, and a like calculation of neutral oxygen vacancies was 0.8 eV off."}, "notes": ["Each charge's spin was chosen at a k-point that splits degenerate levels, and in PBEsol unless another came close there, so a higher one may be the true one. Only the nearest neighbours are listed, so longer bonds may be left out. HSE06 often makes so wide a gap too narrow, by a few tenths of an eV or, in the widest, by over 2 eV, so levels may lie further from one edge or both than is given, and one just inside the true gap may be missed. The edges' error also passes into the formation energies of charged states, and of those with a shallow or localised carrier.", "The remaining notes are on the crystal's structure and ground state.", "The gap in r²SCAN is typically 20 to 30% too narrow, by our tests."], "caution": "Some of these results are doubtful; see the notes after them.", "values": {"host_band_gap_eV": 4.64, "stable_charges": [1, 0, -1, -2], "transition_levels": [{"charges": "+1/0", "above_valence_band_eV": 0.73, "below_conduction_band_eV": 3.9}, {"charges": "0/-1", "above_valence_band_eV": null, "below_conduction_band_eV": null}, {"charges": "-1/-2", "above_valence_band_eV": 2.86, "below_conduction_band_eV": 1.78, "kind": "hole localised at the defect"}], "formation_energy_with_fermi_level_at_valence_band_top_eV": {"+2": 3.75, "+1": 3.14, "0": 3.87, "-1": 5.5, "-2": 8.35}, "formation_energy_with_fermi_level_in_mid_gap_eV": 3.18, "growth_for_these_energies": {"chemical_potentials_from_elements_at_0_K_eV": {"C": 0.0, "O": -3.27}, "in_equilibrium_with": ["elemental C", "solid Zn₂PN₃ from the Materials Project", "solid Zn₃(PO₄)₂ from the Materials Project", "solid ZnP₂ from the Materials Project"]}, "unpaired_electrons": {"+1": 3, "0": 2, "-1": 1, "-2": 0}}, "structure": {"cell": {"a": 8.023}, "sites": [["Zn", "8c", 0.1483, 0.1483, 0.1483], ["P", "12d", 0.25, 0.5, 0], ["O", "2a", 0, 0, 0], ["N", "24g", 0.1374, 0.1374, 0.4015]], "relaxed_in": "r²SCAN", "starting_structure": "a calculated one from the Materials Project"}, "ground_state": {"method": "r²SCAN", "program": "our DFT code", "energy_above_hull_meV_per_atom": 0, "magnetic_order": "none"}, "notes_on_the_results": {"notes": ["Charges from +2 to −2 were calculated, in a supercell of 92 atoms whose images lie 11.3 Å apart. There, at one mean-value k-point, away from Γ, VASP relaxed 16 defect structures with PBEsol, and then, with r²SCAN, the best at each charge that the defect held. A relaxation stops, often at its first step in the second functional, once it is predicted to gain under 4 meV more in the first or 8 meV in the second, and that gain is counted. One that runs out of steps may have up to 50 meV left. The size correction (after Kumagai and Oba) uses a static permittivity of 8.6.", "Aligned by the mean electrostatic potential, HSE06's valence-band top lies 0.68 eV below r²SCAN's, and its conduction-band bottom 0.44 eV above r²SCAN's, whose gap is 3.53 eV with the supercell's settings. Unless it is said below, a deep level stays put while those edges move, so its depth changes by that edge's shift.", "The level (0/−1) isn't settled, since if the localised hole comes out too deep, it comes out too near the valence band. The crossing (0/−2) doesn't depend on that, and lies 2.24 eV above the valence-band top. At the level (−1/−2) the hole is localised on and around one C (one with 4 Zn neighbours). Its energy is taken from the orbital that it empties, in the distorted cell with that orbital filled, since r²SCAN would spread it out, and moves with the valence-band top from r²SCAN to HSE06. In our tests holes that spread this far over their neighbours came out 0.2 to 0.3 eV too deep in a cell of the usual size.", "At a charge of −2, it has 4 Zn at 1.92 Å, where O had 4 Zn at 2.06 Å. At a charge of 0, with two unpaired electrons and 52% of the atoms' spin on one C, it has 4 Zn at 2.01 to 2.18 Å, where O had 4 Zn at 2.06 Å. At a charge of +1, with three unpaired electrons and 56% of the atoms' spin on one C, it has 4 Zn at 2.22 to 2.27 Å, where O had 4 Zn at 2.06 Å. At a charge of −1 the defect has the localised hole. 35% of its orbital is on one C, with 44% in all on three Zn nearby. The C's 4 bonds to Zn, of 1.92 Å, lengthen by between 0.03 and 0.14 Å.", "By these energies the crystal can't form from N₂ and O₂ at 1000 K and 1 bar (−1.03 eV for N and −1.10 eV for O), so the growth that needs the least of those gases is taken, whether or not it is the best.", "The following capture's numbers are only for information, and aren't settled, since the carrier is loosely trapped, and in GaN such a one's emission came out 0.8 eV too low. At a charge of −1 the defect can capture an electron from the conduction-band bottom, which frees 1.78 eV. The atoms then move, by 1.7 amu^½ Å in mass-weighted distance, and give 0.58 eV to phonons, so the emission peaks at 1.20 eV. Of that relaxation, 0.22 eV is the correction for the cell's size, mostly for the ions' polarisation beyond it. The motion and its forces are only those within the cell. By the forces that set off that motion, the phonons' mean energy is 64 meV, and so the Huang–Rhys factor is 9.0. That makes the band 0.45 eV wide at half its height in the cold, and 0.49 eV at 300 K. The two states' parabolas cross 0.63 eV up, which is the classical barrier to capture without light. Any error in HSE06's gap passes into these energies.", "At a charge of +2 and 0 at least one starting structure didn't settle, or rearranged the whole cell, and is left out.", "By this method a hole also traps itself in the perfect crystal, by perhaps 0.27 eV, so no more than the rest of its depth binds it to the defect.", "These numbers aren't settled, and are only for information. Counted from the valence-band top, the runs put the level (0/−1) at 1.63 eV.", "With the Fermi level less than 0.46 eV below the conduction-band bottom its energy is below zero, so it would form until it had pushed the Fermi level back."]}, "run_times": {"this_property": ["Our DFT code, r²SCAN single point (23 atoms, 32 k-points): 6 s on 4 vCPUs (Intel Xeon 6975P-C).", "Our DFT code, HSE06 single point with band energies (23 atoms, 3×3×3 k-mesh, bands at 4 k-points): 37 s on 16 vCPUs (AMD EPYC).", "Our DFT code, r²SCAN single point with band energies (23 atoms, 5×5×5 k-mesh, bands at 4 k-points): 12 s on 4 vCPUs (Intel Xeon 6975P-C).", "Our DFT code, r²SCAN DFPT Γ-point phonons, permittivity and Born charges with their ground state (23 atoms, 32 k-points, further k-points of its own for the field's response): 49 s on 16 vCPUs (AMD EPYC).", "pydefect, finite-size charge corrections, 20 runs: 2 s each on 4 vCPUs, summing to 40 s.", "Its runs, timed or not, include those on the perfect crystal, and any on an element, but not those behind its hull of competing phases."]}}